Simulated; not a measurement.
{"formula": "SrPd5Sb2", "space_group": "Immm", "property": "optical response and colour of a metal", "method": {"name": "r²SCAN", "program": "dft", "known_error": "In our tests on 21 metals, its reflectance near 633 nm missed the measured one by 4 percentage points in the median, but by 19 to 28 in copper, TiN and AuAl₂, and in an earlier test by 38 in VN."}, "notes": ["The spectrum is that of independent particles, without local fields or spin–orbit coupling. The free electrons' damping isn't calculated, but taken as 0.1 eV. The transitions between bands are smeared by 0.1 eV, and their lifetimes, which would smooth peaks and dips, are left out.", "A reflectance is a flat surface's at normal incidence, and the colour is that of its mirror reflection in daylight. They and ε are means over polarisations. The film is free-standing and has that mean ε, and the sunlight is AM1.5G. The sphere is far smaller than the wavelength, and a value for a range is a mean over photon energy.", "The lowest plasmon is taken as the first energy at which ε₁ rises through zero with an ε₂ under 2, or under 5 if that zero is sharp. The strongest peak of energy loss can lie far higher. Over 8 eV ε₁ often grazes zero, so the plasmon can be many eV wide, and another zero could have counted. Its energy hasn't been tested against measurement."], "values": {"unscreened_plasma_energy_of_free_electrons_eV": 3.57, "least_unscreened_plasma_energy_over_polarisations_eV": 3.3, "polarisation_of_plasmon_and_onset": "along a", "lowest_plasmon_eV": 13.11, "interband_onset_eV": null, "reflectance_percent": {"450 nm": 44, "550 nm": 53, "633 nm": 54, "650 nm": 54}, "permittivity_at_633_nm": {"ε1": -3.7, "ε2": 14}, "interband_ε2": {"0.5 eV": 73, "0.75 eV": 37, "1 eV": 26, "1.25 eV": 19, "1.5 eV": 17, "2 eV": 13, "3 eV": 8.2, "5 eV": 5.5}, "plasmonic_quality_−ε1/ε2_at_633_nm": 0.27, "colour_CIELAB": {"L*": 77, "a*": -1, "b*": 8, "C*": 8}, "sunlight_absorbed_by_an_opaque_piece_percent": 41, "daylight_through_a_10_nm_film_percent": 35, "width_of_hyperbolic_range_eV": 0.0, "absorption_of_a_small_sphere_in_water_um2_per_um3": {"400 to 700 nm": 25, "700 to 1350 nm": 7.1}, "mean_interband_ε2_from_800_to_2500_nm": 30}, "structure": {"cell": {"a": 4.182, "b": 7.343, "c": 10.516}, "sites": [["Sr", "2a", 0, 0, 0], ["Pd", "2d", 0.5, 0, 0.5], ["Pd", "8l", 0, 0.1885, 0.3611], ["Sb", "4j", 0.5, 0, 0.2548]], "relaxed_in": "r²SCAN", "starting_structure": "a calculated one from the Alexandria database"}, "ground_state": {"method": "r²SCAN", "program": "dft", "energy_above_hull_meV_per_atom": 67, "magnetic_order": "none"}, "notes_on_the_results": {"notes": ["The free electrons' plasma energy is 3.57 eV (3.8 along a, 3.5 along b and 3.3 along c). The plasmon is given for light polarised along a, where the crystal conducts best. That polarisation's ε₁ first rises through zero at 3.34 eV, but with an ε₂ of 6.6 that is too damped to count as a plasmon. The lowest zero that is sharp, or has little loss, is the plasmon at 13.11 eV.", "For light polarised along a, the ε₂ of the transitions between bands is already over 1 at 0.3 eV, the lowest energy that is looked at, so no onset is given. A clear window, in which it stays under 1 just above the plasmon, is looked for only where the plasmon lies under 5 eV.", "At 633 nm, depending on the polarisation, it reflects 50% along a, 55% along b and 56% along c, a contrast of 7 points by the unrounded values.", "The absorption of a small sphere of it in water has no strong, clear peak between 0.5 and 5 eV, but rises to 59 μm² per μm³ by 5 eV. The sphere's plasmon needs ε₁ near −3.5 and a small ε₂.", "From 3.34 eV to 4.11 eV, ε₁ is negative for one polarisation and positive for another, and that is the widest of several such stretches. But to count as hyperbolic it has to be larger in size than ε₂ in both, and no such range is 0.05 eV wide. Within that stretch it comes nearest at 3.76 eV, where ε is 0.75 + 6.6i along a, −1.1 + 5.5i along b and −0.22 + 5.4i along c."]}, "run_times": {"this_property": ["r²SCAN single point with independent-particle optics (8 atoms, 384 k-points, 96-point k-mesh for the optics, 144 bands, k·p interpolation between the k-points): 94 s on 4 vCPUs (AMD EPYC)."]}}